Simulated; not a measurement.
{"material": "Al0.75Sc0.25N with Ga on 8.33% of the cation sites, as a (0001) film at +2% biaxial strain", "wanted": "its permittivity, stiffness and piezoelectric constants", "series": ["Al0.75Sc0.25N with 4 X on cation sites, in a cell of 48 formula units, as a film at +2% strain: the element X changes", "Al0.75Sc0.25N with 4 Ga on cation sites, in a cell of 48 formula units, as a film: the strain changes", "Al0.75Sc0.25N with n Ga on cation sites, in a cell of 48 formula units, as a film at +2% strain: the number n changes"], "method": "Plane-wave PAW DFT in our DFT code, at 0 K, in a neutral periodic cell of 48 formula units, Al32Sc12Ga4N48, with a smooth cutoff centred at 570 eV (510 in HSE06). Structures were searched with the learned potential PET-MAD, and relaxed on the forces of r²SCAN+rVV10. The cations are in one fixed quasi-random arrangement. The film is a bulk cell with no surfaces, whose plane is held at this strain from the same composition's stress-free wurtzite phase (positive is tensile). Its height is free. Values in r²SCAN, PBEsol and LDA are each relaxed again in that functional, on its own lattice. Gaps are between the last filled and the first empty level on four k-points that include Γ, after a search for lower electronic states, and HSE06's are on the r²SCAN+rVV10 structures. Optical permittivities and Born charges are by perturbation theory, on k-points that our DFT code refines. The ions' harmonic response, the stiffness and the Berry phases are by finite differences on the k-point (¼, ¼, ¼).", "definitions": "Permittivities are relative and at fixed strain, stiffnesses are at fixed field, and piezoelectric constants are the proper ones. All are those of one domain, with no part from moving walls, hopping defects or a change of phase. Axis 3 is c, from a cation to the anion that it bonds along c, and the tensors are averaged about it. d33f = e33/C33 and e31f = e31 − e33·C13/C33 are a clamped film's, kt² = e33²/(e33² + ε₀·ε33·C33), and the sound speed is the longitudinal one at open circuit. Stiffnesses are the slopes of the stress in the strained state, and C13 is that of σ3. The effective polar frequency is that at which one vibration with all the Born charges' strength would give the ions' part of the permittivity. The shifts are means along axis 3, for a field or a strain along it, and linearity is tested only there. Coordinations are Hoppe's effective ones.", "known_errors": ["Mean errors of r²SCAN+rVV10 against measurements at room temperature, with marks that were set beforehand: undoped wurtzites' stiffness, 5% on 15 values (mark 10%); undoped wurtzites' piezoelectric constants, 17% on 6 values (mark 20%); undoped wurtzites' static permittivity, 8% on 5 values (mark 15%); AlScN's stiffness, 5% on 14 values (mark 10%) and 8% on 6 changes with doping (mark 50%); AlScN's piezoelectric constants e, 10% on 11 values (mark 20%) and 22% on 2 changes with doping (mark 50%); AlScN's piezoelectric constants d, 13% on 7 values (mark 30%); d33 in wurtzite alloys other than AlScN, 57% on 4 values (mark 30%), which misses; their gain in d33, 37% on 6 changes with doping (mark 50%); AlN alloys' coupling, 36% on 7 values (mark 30%) and 65% on 2 changes with doping (mark 50%), which misses; AlN alloys' sound speed, 6% on 5 values (mark 7%) and 20% on 3 changes with doping (mark 50%); AlN alloys' static permittivity, 19% on 8 values (mark 20%); wurtzites' optical permittivity, 12% on 11 values (mark 10%) and 37% on 5 changes with doping (mark 50%), which misses.", "For AlN and its alloys alone, the sizes were off by these amounts: static permittivity −35 to +15% (9 values); constants e −13 to +24% (14 values); constants d −22 to +28% (9 values); coupling −4 to +94% (7 values); stiffness −16 to +14% (19 values); optical permittivity −6 to −3% (3 values).", "Most alloys' measured values are films' or resonators', and laboratories differ by up to about half, so that error may not all be the method's. Strained films, GaN's piezoelectric constants and hosts other than AlN, GaN and ZnO weren't checked against measurements.", "Against denser k-meshes, in three alloys, the semilocal permittivities, stiffnesses and e33 moved by 0.2% at most, and the shears' e by under 2%.", "In 8 polar cells VASP, along our DFT code's patterns of shifts, differed on average by 12.6% in the ions' part of ε33, 1.2% in e33 and 0.3% in C33.", "In 12 nitride alloys, the standard deviation between two or three quasi-random arrangements was 0 to 8% in e33, 1 to 12% in d33f and 0 to 5% in ε33."], "phases": {"wurtzite": {"static_permittivity_33": {"r²SCAN+rVV10": 13.32, "r²SCAN": 13.31, "PBEsol": 14.39, "LDA": 14.16}, "static_permittivity_11": {"r²SCAN+rVV10": 9.53, "r²SCAN": 9.59, "PBEsol": 10.08, "LDA": 9.85}, "optical_permittivity_33": {"r²SCAN+rVV10": 5.16, "r²SCAN": 5.14, "PBEsol": 5.66, "LDA": 5.58}, "optical_permittivity_11": {"r²SCAN+rVV10": 4.93, "r²SCAN": 4.91, "PBEsol": 5.35, "LDA": 5.29}, "e33_C_per_m2": {"r²SCAN+rVV10": 2.73, "r²SCAN": 2.64, "PBEsol": 2.91, "LDA": 3.05}, "e31_C_per_m2": {"r²SCAN+rVV10": -0.62, "r²SCAN": -0.59, "PBEsol": -0.66, "LDA": -0.71}, "e15_C_per_m2": {"r²SCAN+rVV10": -0.15, "r²SCAN": -0.13, "PBEsol": -0.16, "LDA": -0.18}, "d33f_pm_per_V": {"r²SCAN+rVV10": 13.14, "r²SCAN": 12.59, "PBEsol": 15.9, "LDA": 16.22}, "e31f_C_per_m2": {"r²SCAN+rVV10": -2.25, "r²SCAN": -2.11, "PBEsol": -2.62, "LDA": -2.84}, "thickness_coupling_kt2_percent": {"r²SCAN+rVV10": 23.3, "r²SCAN": 22.0, "PBEsol": 26.7, "LDA": 28.3}, "C33_GPa": {"r²SCAN+rVV10": 208, "r²SCAN": 210, "PBEsol": 183, "LDA": 188}, "C11_GPa": {"r²SCAN+rVV10": 306, "r²SCAN": 304, "PBEsol": 290, "LDA": 305}, "C12_GPa": {"r²SCAN+rVV10": 131, "r²SCAN": 126, "PBEsol": 129, "LDA": 139}, "C13_GPa": {"r²SCAN+rVV10": 124, "r²SCAN": 121, "PBEsol": 123, "LDA": 131}, "C44_GPa": {"r²SCAN+rVV10": 115, "r²SCAN": 114, "PBEsol": 107, "LDA": 112}, "sound_speed_along_c_km_per_s": {"r²SCAN+rVV10": 8.75, "r²SCAN": 8.75, "PBEsol": 8.4, "LDA": 8.5}, "gap_eV": {"r²SCAN+rVV10": 3.52, "r²SCAN": 3.56, "PBEsol": 3.03, "LDA": 2.98, "HSE06": 4.4}, "lattice_constants_A": {"r²SCAN+rVV10": [3.288, 4.919], "r²SCAN": [3.292, 4.934], "PBEsol": [3.294, 4.903], "LDA": [3.268, 4.851]}, "what_explains_them_in_r²SCAN+rVV10": {"c_over_a": 1.496, "mean_u": 0.3995, "least_and_most_buckling_of_a_column_A": [0.26, 0.57], "volume_per_cation_site_A3": 23.03, "density_g_per_cm3": 3.537, "by_element": {"Al": {"coordination": 4.0, "bond_A": 1.917, "bader_charge_e": 2.49, "born_charge_11_33_e": [2.62, 2.77], "shift_against_N_pm_per_MV_per_cm": 0.28, "shift_against_N_pm_per_percent_of_strain": 1.23}, "Ga": {"coordination": 4.0, "bond_A": 1.97, "bader_charge_e": 1.64, "born_charge_11_33_e": [2.68, 2.81], "shift_against_N_pm_per_MV_per_cm": 0.32, "shift_against_N_pm_per_percent_of_strain": 1.17}, "Sc": {"coordination": 4.0, "bond_A": 2.094, "bader_charge_e": 1.9, "born_charge_11_33_e": [2.97, 3.33], "shift_against_N_pm_per_MV_per_cm": 0.52, "shift_against_N_pm_per_percent_of_strain": 2.41}, "N": {"coordination": 3.8, "bond_A": 1.951, "bader_charge_e": -2.27, "born_charge_11_33_e": [-2.71, -2.91]}}, "mean_stress_in_the_plane_GPa": 6.4, "effective_polar_frequency_11_33_per_cm": [593, 477], "ions'_part_of_the_permittivity_33": {"linear": 8.17, "between fields of ±1 MV/cm": 8.15}, "with_the_ions_clamped": {"e33_C_per_m2": -0.41, "C33_GPa": 362}, "ions'_part_of_e33_C_per_m2": {"linear": 3.14, "between strains of ±0.5%": 3.15}}, "second_code": {"method": "VASP 6.6.1, in r²SCAN+rVV10 at 600 eV on a shifted 2×2×2 k-mesh, from its own forces, stresses and Berry phases at our DFT code's structure, with the ions free only along our DFT code's patterns of shifts", "no_result": "VASP's electrons didn't converge."}}}, "changes": {"from": "Al0.75Sc0.25N with Ga on 8.33% of the cation sites, as a (0001) film at 0% biaxial strain", "the wurtzite phase's static permittivity along c": {"r²SCAN+rVV10": 1.35, "r²SCAN": 1.32, "PBEsol": 1.63, "LDA": 1.65, "methods_agree_on_the_sign": "yes"}, "the wurtzite phase's e33, in C/m²": {"r²SCAN+rVV10": 0.61, "r²SCAN": 0.59, "PBEsol": 0.7, "LDA": 0.71, "methods_agree_on_the_sign": "yes"}, "the wurtzite phase's d33 with its plane clamped, in pm/V": {"r²SCAN+rVV10": 4.82, "r²SCAN": 4.62, "PBEsol": 6.39, "LDA": 6.46, "methods_agree_on_the_sign": "yes"}, "the wurtzite phase's thickness coupling kt², in %": {"r²SCAN+rVV10": 9.0, "r²SCAN": 8.7, "PBEsol": 11.0, "LDA": 11.2, "methods_agree_on_the_sign": "yes"}, "the wurtzite phase's C33, in GPa": {"r²SCAN+rVV10": -47, "r²SCAN": -47, "PBEsol": -49, "LDA": -51, "methods_agree_on_the_sign": "yes"}}, "r²SCAN+rVV10_structure_of_the_wurtzite_phase": {"cell_A": [[9.864, 0.0, 0.0], [0.0, 11.39, 0.0], [0.0, 0.0, 9.837]], "fractional_positions": {"Al": "0.9985 0.0040 0.0019; 0.1607 0.2509 0.0039; 0.9984 0.1626 0.2527; 0.1614 0.4114 0.2500; 0.9933 0.0015 0.5033; 0.1524 0.2531 0.5008; 0.9942 0.1675 0.7530; 0.0010 0.5003 0.0017; 0.1559 0.9199 0.2573; 0.9944 0.4979 0.5030; 0.1561 0.7538 0.5089; 0.9898 0.6653 0.7491; 0.1580 0.9206 0.7487; 0.3300 0.1727 0.2626; 0.5028 0.4077 0.2609; 0.5102 0.2472 0.5014; 0.3333 0.4960 0.0102; 0.5019 0.7496 0.9990; 0.5080 0.9211 0.2577; 0.5112 0.7519 0.5051; 0.5043 0.9129 0.7470; 0.8371 0.2457 0.0031; 0.6695 0.1602 0.2575; 0.6746 0.9977 0.5061; 0.8344 0.2492 0.5022; 0.6760 0.1642 0.7485; 0.8389 0.7503 0.0007; 0.8374 0.9200 0.2544; 0.6778 0.5023 0.5035; 0.8337 0.7514 0.5036; 0.6769 0.6721 0.7544; 0.8405 0.9152 0.7500", "Ga": "0.1581 0.4157 0.7545; 0.0023 0.6708 0.2554; 0.8372 0.4155 0.7551; 0.6653 0.5019 0.0001", "Sc": "0.1563 0.7512 0.9866; 0.3298 0.0008 0.0024; 0.5021 0.2525 0.9978; 0.3324 0.9942 0.4835; 0.3274 0.1658 0.7327; 0.5060 0.4187 0.7358; 0.3314 0.6734 0.2421; 0.3270 0.4964 0.4824; 0.3342 0.6685 0.7391; 0.6733 0.9953 0.9897; 0.8352 0.4123 0.2400; 0.6692 0.6707 0.2408", "N": "0.9991 0.0029 0.1965; 0.1622 0.2470 0.1994; 0.9958 0.1637 0.4455; 0.1446 0.4102 0.4405; 0.9970 0.0052 0.6955; 0.1448 0.2536 0.6919; 0.9988 0.1682 0.9473; 0.1654 0.4168 0.9557; 0.0134 0.5067 0.1923; 0.1581 0.7636 0.1977; 0.9976 0.6645 0.4552; 0.1451 0.9117 0.4490; 0.9977 0.5037 0.6958; 0.1478 0.7563 0.7065; 0.9828 0.6553 0.9401; 0.1537 0.9276 0.9402; 0.3315 0.0035 0.2279; 0.5014 0.2438 0.2142; 0.3297 0.1828 0.4602; 0.5185 0.4115 0.4577; 0.3324 0.9832 0.6990; 0.5162 0.2401 0.6952; 0.3203 0.1748 0.9461; 0.4959 0.4273 0.9476; 0.3340 0.4835 0.2130; 0.5003 0.7677 0.1909; 0.3322 0.6846 0.4645; 0.5202 0.9115 0.4497; 0.3207 0.4937 0.6906; 0.5192 0.7525 0.6969; 0.3415 0.6588 0.9634; 0.4981 0.9055 0.9383; 0.6699 0.9995 0.2038; 0.8329 0.2334 0.1958; 0.6720 0.1617 0.4513; 0.8340 0.4143 0.4525; 0.6730 0.9979 0.7037; 0.8344 0.2479 0.6952; 0.6809 0.1713 0.9396; 0.8382 0.4121 0.9602; 0.6525 0.4928 0.1982; 0.8456 0.7613 0.1930; 0.6715 0.6661 0.4521; 0.8348 0.9159 0.4491; 0.6835 0.5127 0.6973; 0.8349 0.7539 0.6962; 0.6708 0.6725 0.9532; 0.8512 0.9089 0.9419"}}, "run_times": ["one phase's search with PET-MAD, and its r²SCAN+rVV10 relaxations in our DFT code, 2 runs (96 atoms): 196 to 245 s each on 8 vCPUs (AMD EPYC).", "one phase's r²SCAN+rVV10 relaxations in our DFT code as a clamped film, with starts and steps from PET-MAD (96 atoms): 150 s on 8 vCPUs (AMD EPYC).", "r²SCAN+rVV10 relaxations and responses to fields and strains, for 1 phase, in our DFT code (96 atoms): 1,656 s on 16 vCPUs (AMD EPYC).", "the phases relaxed again in r²SCAN, in our DFT code, with steps from PET-MAD (96 atoms): 66 s on 8 vCPUs (AMD EPYC).", "r²SCAN relaxations and responses to fields and strains, for 1 phase, in our DFT code (96 atoms): 704 s on 16 vCPUs (Intel Xeon).", "the phases relaxed again in PBEsol, in our DFT code, with steps from PET-MAD (96 atoms): 121 s on 8 vCPUs (Intel Xeon).", "PBEsol relaxations and responses to fields and strains, for 1 phase, in our DFT code (96 atoms): 327 s on 16 vCPUs (AMD EPYC).", "the phases relaxed again in LDA, in our DFT code, with steps from PET-MAD (96 atoms): 64 s on 8 vCPUs (AMD EPYC).", "LDA relaxations and responses to fields and strains, for 1 phase, in our DFT code (96 atoms): 292 s on 16 vCPUs (AMD EPYC).", "HSE06 single points in our DFT code, with a search for lower electronic states (96 atoms): 117 s on 16 vCPUs (AMD EPYC)."]}